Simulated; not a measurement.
{"formula": "Co2TiSi", "space_group": "Fm-3m", "property": "core-level shift in X-ray photoemission", "of": {"line": "Co 2p", "reference": "CoTe₂, in space group 164"}, "method": {"name": "r²SCAN without spin–orbit coupling, with a core electron lifted to the Fermi level on one atom in a supercell of 32 atoms, and the valence electrons relaxed (ΔSCF). Our own script subtracts the reference crystal's result", "program": "VASP 6.6.1", "known_error": "Our only tests on magnets were ten lines of Fe, Co, Ni, NiO, Co₃Sn₂S₂, CuBi₂O₄ and VN (to which r²SCAN gives moments), of which divalent Cu's lay 1.5 eV below the measured one, and the others from 0.7 below to 0.4 above, while in ionic oxides without moments most lines were about 1 eV too high."}, "notes": ["A positive shift is a higher binding energy than the reference's. The initial-state part is from the level's depth in the ground state, and the screening part is positive where the hole is screened less well than in the reference. Satellites, vibrations and surfaces are left out.", "The level's depth is from the crystal's own cell, and the screening part from two runs of the supercell with the same settings, with the hole and without. There the hole's atom is a species of its own, and the others may have softer PAW files.", "The reference was calculated at its structure as relaxed in r²SCAN+rVV10.", "The remaining notes are on the crystal's structure and ground state.", "r²SCAN can give a metal moments that are too large, or that the real one lacks, and can choose the wrong order."], "caution": "Some of these results are doubtful; see the notes after them.", "values": {"binding_energy_from_the_fermi_level_eV": 778.72, "binding_energy_shift_eV": 0.66, "initial_state_part_eV": 0.6, "screening_part_eV": 0.06, "counted_from": "the Fermi level", "reference_counted_from": "the Fermi level"}, "structure": {"cell": {"a": 5.714}, "sites": [["Co", "8c", 0.25, 0.25, 0.25], ["Ti", "4a", 0, 0, 0], ["Si", "4b", 0.5, 0.5, 0.5]], "relaxed_in": "r²SCAN", "starting_structure": "a calculated one from the Materials Project"}, "ground_state": {"method": "r²SCAN", "program": "our DFT code", "energy_above_hull_meV_per_atom": 0, "magnetic_order": "ferromagnetic"}, "notes_on_the_results": {"notes": ["The spins were started in the crystal's ferromagnetic order. The reference, CoTe₂, is calculated with no moments allowed, so any shift includes what the moments themselves do. The calculated moment on Co, if it is real, would split the line into a multiplet. That is left out, since the level is averaged over both spins, so a spectrum's tallest peak may lie elsewhere. The hole changes its atom's valence moment from 1.2 to 0.6 μB. A real line then has satellites, and this is the energy of its best screened part."]}, "run_times": {"this_property": ["VASP, r²SCAN ground state with its core levels, 2 runs: 1.8 min (4 atoms, 17×17×17 k-mesh, spin-polarised) and 1.9 min (3 atoms, 3,600 k-points) on 16 vCPUs (AMD EPYC).", "VASP, r²SCAN ΔSCF core-level binding energy from a ground state and a core-hole run, 2 runs: 5.9 min (32 atoms, 4×4×4 k-mesh, spin-polarised) and 18 min (54 atoms, 25 k-points) on 16 vCPUs (AMD EPYC).", "Together these used 7.4 vCPU-hours.", "Its runs, timed or not, include those on its reference."]}}